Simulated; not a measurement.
{"formula": "Hf3Ni4Bi4", "space_group": "I-42m", "property": "relaxed structure and formation energy", "method": {"name": "r²SCAN", "program": "dft", "known_error": "On compounds other than oxides and halides in our tests, it missed measured formation enthalpies by 0.06 eV per atom and volumes by 1.6% on average. Its competing phases and elements may have used any of our builds. Put on one zero, their energies agreed within 0.13 meV per atom in nine of ten, but about one magnetic run in fifty ended in another state."}, "notes": ["A learned potential took the relaxation's first steps, and DFT finished it. No distortion of lower symmetry was looked for, except any that an order of spins or orbitals brings, so the crystal may be unstable against one.", "The values with spin–orbit coupling rest on a further run, with no atom moved. All the others leave it out. In our tests on four compounds of Pb, formation energies lay 0.12 eV per atom below measured enthalpies on average without the coupling, and 0.03 below with it.", "The hull is built from a list of measured and predicted phases of these elements, in the same method. Most of those were relaxed by a learned potential and then loosely by DFT, which in a few left the potential's cell as it was.", "In our tests the cohesive energies of 22 transition metals missed by 0.4 eV per atom on average, and a compound carries its elements' errors in proportion.", "Without spin–orbit coupling, which lowers free atoms of Tl, Pb, Bi and Po, the cohesive energy is too high.", "A label such as Hf1 counts that element's sites, in the structure's order.", "The formation energy is relative to hcp Hf, ferromagnetic fcc Ni and rhombohedral Bi.", "Our list of phases has no other structure of this formula, so none was compared.", "Without spin–orbit coupling, the gap in r²SCAN of a compound of Pb, Bi or Po can be far wider than the real one, as it is in PbTe and Bi₂Te₃."], "caution": "Some of these results are doubtful; see the notes after them.", "structure": {"cell": {"a": 6.18, "c": 12.161}, "sites": [["Hf", "2a", 0, 0, 0], ["Hf", "4d", 0, 0.5, 0.25], ["Ni", "8i", 0.2339, 0.2339, 0.1305], ["Bi", "4c", 0, 0.5, 0], ["Bi", "4e", 0, 0, 0.2686]], "relaxed_in": "r²SCAN", "before_relaxation": {"source": "a calculated one from the Open Quantum Materials Database", "space_group": "I-42m", "cell": {"a": 6.205, "c": 12.252}, "sites": [["Hf", "2a", 0, 0, 0], ["Hf", "4d", 0, 0.5, 0.25], ["Ni", "8i", 0.2336, 0.2336, 0.1303], ["Bi", "4c", 0, 0.5, 0], ["Bi", "4e", 0, 0, 0.2691]]}}, "values": {"formation_energy_eV_per_atom": -0.364, "energy_above_hull_meV_per_atom": 0, "cohesive_energy_eV_per_atom": 4.62, "band_gap_eV": 0.52, "gap_is_direct": false, "least_direct_gap_eV": 1.05, "density_g_per_cm3": 11.49, "volume_Å3_per_atom": 21.11, "magnetic_order": "none", "formation_energy_with_spin_orbit_eV_per_atom": -0.319, "band_gap_with_spin_orbit_eV": 0.51, "least_direct_gap_with_spin_orbit_eV": 0.98, "dimensions_of_bonding": 3, "is_polar": false, "nearest_neighbours_Å": {"Hf–Ni": 2.59, "Ni–Bi": 2.63}, "neighbours": {"Hf1": "4 Ni at 2.59 Å and 6 Bi (4 at 3.09 and 2 at 3.27 Å)", "Hf2": "4 Ni at 2.63 Å and 6 Bi (2 at 3.04 and 4 at 3.10 Å)", "Ni": "3 Hf (1 at 2.59 and 2 at 2.63 Å) and 4 Bi (1 at 2.63, 1 at 2.64 and 2 at 2.70 Å)", "Bi1": "4 Ni at 2.70 Å and 4 Hf (2 at 3.04 and 2 at 3.09 Å)", "Bi2": "4 Ni (2 at 2.63 and 2 at 2.64 Å) and 5 Hf (4 at 3.10 and 1 at 3.27 Å)"}, "lowest_mixture_of_other_formulas": [{"formula": "HfNiBi", "space_group": "Pmma", "share_of_atoms": 0.682, "formation_energy_eV_per_atom": -0.393, "structure_is_from": "Alexandria"}, {"formula": "HfNi3", "space_group": "R-3m", "share_of_atoms": 0.182, "formation_energy_eV_per_atom": -0.498, "structure_is_from": "the Materials Project"}, {"formula": "Bi", "share_of_atoms": 0.136}], "energy_above_that_mixture_meV_per_atom": -5}, "notes_on_the_results": {"notes": ["With a gap as narrow as this crystal's, r²SCAN can put the wrong valley lowest, as it does in Ge.", "No moments survive from a start with parallel spins.", "The band gap is indirect, from the zone-boundary point k = (0.5, 0.5, 0) to the zone-boundary point k = (0, 0, 1). The least direct gap lies at a point near k = (0.13, 0.13, 0). Here k is in the reciprocal axes of the conventional cell."]}, "run_times": {"relaxation_and_ground_state": ["The learned potential PET-OMat, first guess at the structure, which DFT may not use (11 atoms): 10 s on 4 vCPUs (AMD EPYC).", "r²SCAN single point, 4 runs (11 atoms): from 11 s (75 k-points) to 25 s (6×6×6 k-mesh) on 4 vCPUs (AMD EPYC), summing to 76 s.", "r²SCAN relaxation (11 atoms, 75 k-points, 4 steps): 18 s on 4 vCPUs (AMD EPYC).", "r²SCAN single point with band energies, 2 runs (11 atoms, 5×5×5 k-mesh): 28 s (bands at 34 k-points) and 34 s (bands at 62 k-points) on 4 vCPUs (AMD EPYC).", "r²SCAN+SOC single point with band energies (11 atoms, 75 k-points, bands at 10 k-points): 20 s on 16 vCPUs (AMD EPYC).", "Together these used 16 vCPU-minutes."]}}